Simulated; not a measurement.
{"material": "amorphous La₂O₃", "defect": "interstitial C", "method": "These results are calculated by density functional theory, in the hybrid HSE06 unless a key names another functional. The film is modelled by 6 periodic cells, with no surface, which were chosen from 9 for a low energy and a wide gap. First the learned potential PET-MAD-S 1.6 quenched them from the melt at about 400 K/ps, with springs to keep hot anions from pairing. r²SCAN then aged each by keeping whichever of over 100 local disturbances lowered it, and r²SCAN+rVV10 relaxed it to zero stress. Plain r²SCAN then relaxed its atoms once more. Each site is a random hollow of a cell. The film only relaxes about the defect, and isn't melted or annealed with it, so an impurity that was there during growth may be bonded otherwise. The search can move the defect by a bond or more, and to another place at each charge. Our plane-wave PAW DFT code relaxed each charge at fixed volume and spin, first in r²SCAN (500 eV) from distorted starts and from the neighbouring charges' structures, and then in HSE06 (450 eV) from the best of those, at Γ. Spin–orbit coupling and zero-point motion are left out. Charged cells have Kumagai and Oba's correction, and vertical levels that of Gake et al., both in our own code, with the film's dielectric constants from perturbation theory in r²SCAN, at Γ in one to three of its cells.", "known_error": "In our tests, mostly on vacancies, H and main-group guests in oxides and nitrides, a site's thermodynamic level in HSE06 moved by 0.05 eV in VASP at the same structures (root mean square), by 0.2 in a cell four times as large, and by 0.2 with 60% more starts, which moved a mean of six sites by 0.1. Most hardly moved, and a few by 1 eV or more. Those starts moved HSE06's vertical levels by 0.4 eV, and formation energies in both HSE06 and r²SCAN by 0.2, apart from two sites in Si₃N₄. Where we compared them, HSE06's gaps of such cells lay from about 1.5 eV under measured ones (SiO₂ and AlN) to about 1 over (Nb₂O₅), so whether a level near an edge is in a real film's gap isn't settled.", "check_against_measurements": "In HSE06, eleven vertical levels in amorphous oxides were 0.9 eV from measured absorption, photoemission and detrapping energies (root mean square), which misses our bar of 0.6, though an absorption also has the attraction that these leave out. The error in a change was 1.2 eV, against 2.1 for predicting none. HSE06's thermodynamic levels in two silicate glasses failed against redox potentials in melts: under 80% of pairs were in order, and changes were worse than predicting none. A melt compensates each charge and these cells don't, and the errors follow the defect's charge, by about 1 eV for each unit.", "definitions": "A level is the Fermi level at which two relaxed charges are equal in energy, whatever barrier lies between them. A vertical level keeps the atoms of its first charge, and has no attraction between electron and hole. Each method's edges are its own highest filled and lowest empty levels of the same cell with nothing added. They can be tail states, and they and the film's own traps can lie on the miscoordinated atoms that a fast quench leaves. U is the level at which a charge gains an electron less that at which it loses one. It is given only at sites where every carrier is on or beside the defect, and the spin on the C changes in both steps with no bond between anions made or broken, so its mean needn't be the difference of the mean levels. A carrier counts as spread if under about half of it lies in a sphere of 15 atoms' volume. So small a cell can't hold a shallow, hydrogen-like state. A state with no unpaired electron is spin-restricted. Each method has its own state of each charge, which is the lowest that it found, except that one with a spread carrier has to be 0.7 eV lower to count, and one with a carrier trapped elsewhere 0.5 eV. Charges that weren't tried can be lower, as the film itself can trap further carriers. A bond is any contact within 0.45 Å of the covalent radii's sum that no third atom bridges at over 80°. Formation energies have the Fermi level at the method's own valence edge, and exchange atoms with graphite. They leave out what the glass itself gained, where undoing the defect shows a gain. If the C held all the change, its formal valence would be the charge. An atom's spin or share is that in its Voronoi cell.", "charges_tried": ["+4", "+3", "+2", "+1", "0", "−1", "−2", "−3", "−4"], "site": "1 of 6", "place_angstrom": [5.59, 2.02, 2.32], "the_host_cells_atoms_by_number_of_bonds_in_r2scan": {"La": {"5": 2, "6": 22, "7": 17, "8": 1}, "O": {"3": 2, "4": 44, "5": 15, "6": 2}}, "structure_before_relaxing_made_from_the_r2scan_host": {"lattice_angstrom": [[12.027, 0.23, 0.23], [0.225, 12.414, -0.317], [0.245, -0.328, 12.133]], "positions_angstrom": {"La1": [8.21, 11.82, 6.51], "La2": [6.06, 0.1, 10.28], "La3": [2.31, 11.12, 9.7], "La4": [4.23, 10.18, 3.52], "La5": [5.82, 3.58, 11.82], "La6": [10.24, 11.91, 10.28], "La7": [8.06, 4.83, 2.61], "La8": [2.68, 5.59, 10.48], "La9": [1.64, 2.22, 10.28], "La10": [10.46, 7.85, 5.32], "La11": [8.44, 8.94, 8.68], "La12": [3.69, 0.41, 1.14], "La13": [8.68, 6.9, 11.78], "La14": [6.08, 7.59, 5.55], "La15": [1.89, 1.33, 4.78], "La16": [4.69, 2.47, 7.89], "La17": [1.86, 6.72, 3.96], "La18": [10.92, 2.04, 8.06], "La19": [7.89, 3.05, 5.91], "La20": [10.48, 9.98, 0.78], "La21": [12.02, 8.44, 9.94], "La22": [5.65, 0.74, 4.33], "La23": [10.21, 0.74, 4.25], "La24": [6.44, 10.21, 0.36], "La25": [6.69, 5.4, 8.74], "La26": [4.8, 11.11, 6.89], "La27": [12.77, 10.44, 3.64], "La28": [10.15, 3.08, 11.61], "La29": [5.02, 7.0, 1.94], "La30": [11.16, 4.2, 4.68], "La31": [8.05, 9.98, 3.64], "La32": [2.45, 8.18, 7.1], "La33": [12.13, 0.87, 1.32], "La34": [2.09, 3.74, 1.67], "La35": [11.43, 6.48, 1.63], "La36": [10.75, 5.68, 8.29], "La37": [7.64, 1.15, 1.41], "La38": [1.79, 4.49, 6.97], "La39": [4.96, 8.41, 9.93], "La40": [-0.36, 10.62, 6.63], "La41": [4.68, 4.27, 4.52], "La42": [2.13, 8.89, 0.52], "O43": [6.67, 15.31, 3.55], "O44": [10.18, 0.83, 12.66], "O45": [6.18, 3.08, 9.66], "O46": [8.02, 11.68, 11.45], "O47": [12.71, 5.19, 3.24], "O48": [3.74, 9.72, 8.36], "O49": [10.08, 10.51, 5.04], "O50": [8.19, 8.41, 5.53], "O51": [3.61, -0.27, 5.23], "O52": [4.93, 5.98, 10.16], "O53": [11.24, 11.61, 2.31], "O54": [4.13, 9.05, 5.65], "O55": [0.99, 9.72, 8.24], "O56": [7.79, 3.27, 0.75], "O57": [0.81, 8.76, 5.38], "O58": [8.37, 9.17, 1.33], "O59": [9.26, 3.05, 3.93], "O60": [9.66, 4.15, 6.99], "O61": [2.84, 3.67, 8.86], "O62": [6.36, 1.2, 6.61], "O63": [0.34, 0.31, 9.21], "O64": [3.15, 6.08, 5.79], "O65": [12.26, -0.14, 5.5], "O66": [0.18, 1.83, 3.12], "O67": [6.65, 5.93, 0.74], "O68": [6.82, 10.91, 8.23], "O69": [5.76, 1.3, 12.34], "O70": [12.46, 2.97, 6.36], "O71": [11.65, 3.73, 9.54], "O72": [9.92, 6.11, 3.69], "O73": [10.47, 8.05, 7.76], "O74": [12.19, 3.25, 0.33], "O75": [6.25, 5.93, 3.83], "O76": [5.4, -0.7, 2.39], "O77": [9.75, 11.13, 8.1], "O78": [3.37, 2.08, 2.91], "O79": [2.57, 8.07, 10.4], "O80": [2.37, 11.26, 1.96], "O81": [3.37, 2.91, 5.96], "O82": [1.17, 6.3, 8.57], "O83": [11.95, 6.03, 6.03], "O84": [6.0, 8.74, 3.21], "O85": [3.52, 5.35, 2.78], "O86": [7.18, 8.46, 10.69], "O87": [1.92, 6.2, 12.65], "O88": [3.96, 0.41, 8.9], "O89": [8.23, 12.45, 3.33], "O90": [9.57, 5.42, 0.74], "O91": [2.79, 8.46, 2.81], "O92": [9.47, 1.61, 9.86], "O93": [2.41, 12.83, 11.41], "O94": [6.44, 10.93, 5.06], "O95": [6.06, 4.38, 6.74], "O96": [6.32, 7.57, 7.95], "O97": [8.83, 6.16, 9.56], "O98": [11.71, 8.67, 2.54], "O99": [3.4, 3.55, 11.76], "O100": [4.47, 8.76, 0.38], "O101": [9.95, 9.49, 10.46], "O102": [0.57, 10.22, 11.31], "O103": [11.13, 7.52, 11.95], "O104": [4.73, -1.43, 11.38], "O105": [9.4, 1.2, 6.42], "C106": [5.59, 2.02, 2.32]}}, "gap_in_hse06_ev": 4.92, "gap_in_r2scan_ev": 3.86, "levels": [{"charges": "+4/+3", "above_valence_edge_in_hse06_ev": 3.48, "below_conduction_edge_in_hse06_ev": 1.44, "above_valence_edge_in_r2scan_ev": 2.57}, {"charges": "+3/+2", "above_valence_edge_in_hse06_ev": 2.0, "below_conduction_edge_in_hse06_ev": 2.92, "above_valence_edge_in_r2scan_ev": 1.2}, {"charges": "+2/+1", "above_valence_edge_in_hse06_ev": 3.75, "below_conduction_edge_in_hse06_ev": 1.17, "above_valence_edge_in_r2scan_ev": 2.89}, {"charges": "+1/0", "above_valence_edge_in_hse06_ev": 3.75, "below_conduction_edge_in_hse06_ev": 1.18, "above_valence_edge_in_r2scan_ev": 2.91, "notes_on_hse06": ["Here neither charge is the lowest anywhere in the gap."]}, {"charges": "0/−1", "above_valence_edge_in_hse06_ev": 3.64, "below_conduction_edge_in_hse06_ev": 1.28, "above_valence_edge_in_r2scan_ev": 2.67, "notes_on_hse06": ["Here neither charge is the lowest anywhere in the gap."]}, {"charges": "−1/−2", "above_valence_edge_in_hse06_ev": 3.32, "below_conduction_edge_in_hse06_ev": 1.6, "above_valence_edge_in_r2scan_ev": 2.59}, {"charges": "−2/−3", "above_valence_edge_in_hse06_ev": 4.01, "below_conduction_edge_in_hse06_ev": 0.91, "above_valence_edge_in_r2scan_ev": 3.23}, {"charges": "−3/−4", "above_valence_edge_in_hse06_ev": 3.75, "below_conduction_edge_in_hse06_ev": 1.17, "above_valence_edge_in_r2scan_ev": 3.04}, {"charges": "+4/+2", "above_valence_edge_in_hse06_ev": 2.74, "below_conduction_edge_in_hse06_ev": 2.18, "above_valence_edge_in_r2scan_ev": 1.89}, {"charges": "+2/0", "above_valence_edge_in_hse06_ev": 3.75, "below_conduction_edge_in_hse06_ev": 1.17, "above_valence_edge_in_r2scan_ev": 2.9}, {"charges": "+1/−1", "above_valence_edge_in_hse06_ev": 3.69, "below_conduction_edge_in_hse06_ev": 1.23, "above_valence_edge_in_r2scan_ev": 2.79, "notes_on_hse06": ["Here neither charge is the lowest anywhere in the gap."]}, {"charges": "0/−2", "above_valence_edge_in_hse06_ev": 3.48, "below_conduction_edge_in_hse06_ev": 1.44, "above_valence_edge_in_r2scan_ev": 2.63}, {"charges": "−2/−4", "above_valence_edge_in_hse06_ev": 3.88, "below_conduction_edge_in_hse06_ev": 1.04, "above_valence_edge_in_r2scan_ev": 3.14}, {"charges": "+2/−2", "above_valence_edge_in_hse06_ev": 3.61, "below_conduction_edge_in_hse06_ev": 1.31, "above_valence_edge_in_r2scan_ev": 2.76}], "vertical_levels": [{"from_charge": "+3", "to_charge": "+4", "above_valence_edge_in_hse06_ev": 1.25, "below_conduction_edge_in_hse06_ev": 3.67}, {"from_charge": "+3", "to_charge": "+2", "above_valence_edge_in_hse06_ev": 4.42, "below_conduction_edge_in_hse06_ev": 0.5}, {"from_charge": "+2", "to_charge": "+3", "above_valence_edge_in_hse06_ev": -0.22, "below_conduction_edge_in_hse06_ev": 5.14, "notes_on_hse06": ["Here it lies within the valence band."]}, {"from_charge": "+1", "to_charge": "+2", "above_valence_edge_in_hse06_ev": 2.2, "below_conduction_edge_in_hse06_ev": 2.72}, {"from_charge": "+1", "to_charge": "0", "above_valence_edge_in_hse06_ev": 4.77, "below_conduction_edge_in_hse06_ev": 0.15}, {"from_charge": "0", "to_charge": "+1", "above_valence_edge_in_hse06_ev": 2.67, "below_conduction_edge_in_hse06_ev": 2.25}, {"from_charge": "−1", "to_charge": "0", "above_valence_edge_in_hse06_ev": 2.0, "below_conduction_edge_in_hse06_ev": 2.93}, {"from_charge": "−1", "to_charge": "−2", "above_valence_edge_in_hse06_ev": 4.32, "below_conduction_edge_in_hse06_ev": 0.61}, {"from_charge": "−2", "to_charge": "−1", "above_valence_edge_in_hse06_ev": 2.36, "below_conduction_edge_in_hse06_ev": 2.56}, {"from_charge": "−3", "to_charge": "−2", "above_valence_edge_in_hse06_ev": 2.27, "below_conduction_edge_in_hse06_ev": 2.66}, {"from_charge": "−3", "to_charge": "−4", "above_valence_edge_in_hse06_ev": 4.49, "below_conduction_edge_in_hse06_ev": 0.44}, {"from_charge": "−4", "to_charge": "−3", "above_valence_edge_in_hse06_ev": 2.92, "below_conduction_edge_in_hse06_ev": 2.01}], "u_by_charge_in_hse06_ev": {"+3": -1.49, "+2": 1.75, "+1": 0.0, "0": -0.1, "−1": -0.32, "−2": 0.69, "−3": -0.27}, "gained_by_the_glass_itself_in_hse06_ev": 0.51, "gained_by_the_glass_itself_in_r2scan_ev": 0.34, "states_in_hse06": [{"charge": "+4", "unpaired_electrons": 0, "lowest_of_the_charges_tried_at_fermi_levels": "below 2.74 eV", "formation_energy_in_r2scan_ev": -5.81, "correction_included_in_hse06_ev": 1.17, "bonds_of_the_added_C": "O at 1.27, O at 1.28, O at 1.29 Å", "unpaired_electrons_tried_in_either_method": [0], "starts": {"HSE06": 2, "r²SCAN": 16}, "largest_force_ev_per_angstrom": 0.008, "relaxed_positions_of_atoms_that_moved_over_0.15_angstrom": {"La1": [8.17, 13.32, 7.82], "La2": [5.69, 0.12, 10.71], "La3": [2.45, 11.18, 9.75], "La4": [4.09, 10.13, 3.8], "La5": [6.04, 3.86, 11.39], "La6": [10.84, 12.1, 10.05], "La7": [7.89, 4.79, 2.42], "La8": [2.89, 5.56, 10.28], "La9": [1.56, 2.34, 10.34], "La10": [10.05, 6.95, 5.83], "La11": [8.47, 9.52, 8.88], "La12": [3.26, 0.23, 1.45], "La13": [8.52, 6.9, 11.89], "La15": [1.93, 1.04, 4.9], "La16": [4.5, 2.26, 7.89], "La17": [1.68, 6.7, 4.02], "La18": [11.33, 1.79, 7.74], "La19": [8.05, 3.78, 5.91], "La20": [10.44, 10.21, 0.7], "La21": [12.17, 8.56, 9.94], "La22": [5.93, 0.47, 4.6], "La23": [9.95, 0.38, 4.54], "La24": [6.36, 10.21, 0.73], "La25": [7.0, 5.84, 8.54], "La26": [5.12, 10.93, 7.09], "La27": [12.57, 10.27, 3.53], "La28": [9.9, 3.27, 11.35], "La29": [4.88, 6.98, 2.03], "La30": [11.4, 3.9, 4.2], "La31": [8.13, 9.81, 3.8], "La33": [11.83, 1.36, 1.56], "La34": [2.22, 4.0, 1.49], "La35": [11.6, 6.39, 0.99], "La36": [10.72, 5.73, 8.99], "La37": [8.06, 1.18, 1.45], "La38": [1.56, 4.43, 6.97], "La39": [5.07, 8.4, 10.06], "La40": [-0.58, 10.14, 6.49], "La41": [4.49, 4.39, 4.79], "La42": [2.17, 8.79, 0.4], "O43": [6.54, 15.06, 2.65], "O44": [10.24, 0.99, 12.25], "O45": [6.25, 2.21, 9.62], "O46": [7.58, 11.75, 11.86], "O47": [12.52, 5.41, 2.87], "O48": [3.86, 9.71, 8.52], "O49": [10.36, 10.28, 4.59], "O50": [8.19, 8.02, 5.18], "O51": [3.86, -0.22, 5.61], "O52": [5.22, 5.87, 10.05], "O53": [11.24, 11.8, 2.21], "O54": [4.27, 8.98, 5.84], "O56": [7.77, 3.28, 0.46], "O57": [1.01, 8.71, 5.33], "O59": [10.02, 2.18, 3.04], "O60": [9.07, 5.35, 7.28], "O62": [6.43, 1.88, 6.45], "O63": [0.55, 0.46, 9.31], "O65": [12.03, -0.07, 5.85], "O66": [1.19, 2.23, 2.88], "O68": [6.92, 11.41, 8.66], "O69": [5.58, 1.66, 13.2], "O70": [12.42, 2.88, 6.05], "O71": [11.86, 3.71, 9.03], "O72": [9.28, 4.99, 4.4], "O73": [10.35, 8.15, 7.96], "O74": [12.07, 3.89, 0.14], "O75": [6.14, 5.74, 3.76], "O76": [5.02, -0.78, 2.64], "O77": [9.82, 11.54, 7.99], "O78": [4.13, 2.34, 2.88], "O79": [2.7, 7.93, 10.27], "O80": [2.26, 11.59, 2.77], "O81": [3.22, 2.85, 5.97], "O83": [12.05, 5.77, 5.65], "O85": [3.38, 5.35, 2.97], "O86": [7.32, 8.62, 10.76], "O87": [2.12, 6.09, 12.42], "O88": [3.91, 0.3, 9.02], "O89": [8.18, 12.27, 3.16], "O90": [9.46, 5.57, 1.03], "O92": [9.6, 1.73, 9.52], "O93": [2.21, 13.09, 11.67], "O94": [6.68, 10.93, 5.28], "O95": [6.13, 4.99, 6.59], "O96": [6.58, 7.99, 7.98], "O97": [8.61, 5.15, 10.22], "O98": [11.92, 8.75, 1.73], "O99": [3.73, 3.67, 11.67], "O100": [4.58, 8.62, 0.34], "O101": [10.17, 9.9, 10.51], "O102": [0.82, 10.06, 11.29], "O103": [10.85, 6.91, 11.07], "O104": [4.21, -1.42, 11.74], "O105": [9.37, 1.87, 6.4], "C106": [5.26, 2.34, 2.28]}}, {"charge": "+3", "unpaired_electrons": 1, "carriers": "on or beside the defect", "formation_energy_in_r2scan_ev": -3.24, "correction_included_in_hse06_ev": 0.67, "bonds_of_the_added_C": "O at 1.35, O at 1.35, O at 1.37 Å", "atoms_with_most_spin": [{"atom": "C106", "spin": 0.52}, {"atom": "O69", "spin": 0.11, "from_the_added_atom_angstrom": 1.4, "bonds": "C at 1.35, La at 2.66, La at 2.73, La at 2.73, La at 2.77 Å"}, {"atom": "O78", "spin": 0.1, "from_the_added_atom_angstrom": 1.4, "bonds": "C at 1.35, La at 2.61, La at 2.72, La at 2.75, La at 3.16 Å"}, {"atom": "O43", "spin": 0.1, "from_the_added_atom_angstrom": 1.4, "bonds": "C at 1.37, La at 2.64, La at 2.65, La at 2.67, La at 3.10 Å"}], "other_minima": [{"uncorrected_energy_over_this_in_hse06_ev": 0.3, "unpaired_electrons": 1}, {"uncorrected_energy_over_this_in_hse06_ev": 0.49, "unpaired_electrons": 1, "carriers": "some trapped elsewhere in the film"}], "unpaired_electrons_tried_in_either_method": [1], "starts": {"HSE06": 3, "r²SCAN": 29}, "largest_force_ev_per_angstrom": 0.012, "relaxed_positions_of_atoms_that_moved_over_0.15_angstrom": {"La1": [8.18, 13.27, 7.81], "La2": [5.71, 0.12, 10.73], "La3": [2.47, 11.18, 9.79], "La4": [4.09, 10.11, 3.82], "La5": [5.96, 3.74, 11.55], "La6": [10.84, 12.07, 10.07], "La7": [7.85, 4.74, 2.42], "La8": [2.87, 5.54, 10.28], "La10": [9.99, 6.91, 5.83], "La11": [8.47, 9.46, 8.89], "La12": [3.32, 0.28, 1.48], "La13": [8.54, 6.86, 11.9], "La14": [6.04, 7.4, 5.58], "La15": [1.92, 1.02, 4.9], "La16": [4.53, 2.29, 7.89], "La17": [1.67, 6.7, 4.04], "La18": [11.34, 1.77, 7.77], "La19": [8.03, 3.73, 5.89], "La20": [10.42, 10.18, 0.72], "La21": [12.18, 8.55, 9.95], "La22": [5.91, 0.5, 4.53], "La23": [9.94, 0.35, 4.54], "La24": [6.37, 10.19, 0.71], "La25": [6.97, 5.67, 8.6], "La26": [5.11, 10.97, 7.08], "La27": [12.58, 10.27, 3.53], "La28": [9.92, 3.24, 11.35], "La29": [4.9, 6.98, 2.05], "La30": [11.4, 3.89, 4.21], "La31": [8.09, 9.79, 3.83], "La33": [11.84, 1.34, 1.57], "La34": [2.25, 3.97, 1.54], "La35": [11.61, 6.35, 1.0], "La36": [10.72, 5.71, 8.97], "La37": [8.01, 1.16, 1.45], "La38": [1.58, 4.43, 6.96], "La39": [5.09, 8.34, 10.06], "La40": [-0.58, 10.1, 6.5], "La41": [4.5, 4.33, 4.7], "La42": [2.18, 8.78, 0.41], "O43": [6.6, 15.01, 2.63], "O44": [10.25, 0.97, 12.26], "O45": [6.26, 2.24, 9.64], "O46": [7.65, 11.68, 11.82], "O47": [12.52, 5.39, 2.89], "O48": [3.89, 9.72, 8.54], "O49": [10.35, 10.24, 4.6], "O50": [8.15, 8.03, 5.27], "O51": [3.85, -0.22, 5.58], "O52": [5.19, 5.82, 10.11], "O53": [11.24, 11.78, 2.22], "O54": [4.29, 8.97, 5.88], "O56": [7.79, 3.27, 0.44], "O57": [1.05, 8.73, 5.34], "O59": [10.04, 2.15, 3.07], "O60": [9.04, 5.3, 7.28], "O62": [6.44, 1.81, 6.45], "O63": [0.55, 0.43, 9.33], "O65": [12.02, -0.1, 5.85], "O66": [1.18, 2.22, 2.9], "O68": [6.92, 11.37, 8.65], "O69": [5.66, 1.52, 13.11], "O70": [12.42, 2.87, 6.07], "O71": [11.85, 3.69, 9.06], "O72": [9.26, 4.97, 4.4], "O73": [10.35, 8.13, 7.95], "O74": [12.06, 3.84, 0.16], "O75": [6.15, 5.73, 3.79], "O76": [5.03, -0.85, 2.65], "O77": [9.82, 11.49, 8.0], "O78": [4.12, 2.42, 2.76], "O79": [2.71, 7.92, 10.27], "O80": [2.27, 11.6, 2.78], "O81": [3.24, 2.83, 5.95], "O83": [12.03, 5.77, 5.67], "O84": [5.88, 8.67, 3.3], "O85": [3.37, 5.4, 2.98], "O86": [7.32, 8.59, 10.78], "O87": [2.13, 6.08, 12.42], "O88": [3.93, 0.32, 9.03], "O89": [8.18, 12.22, 3.14], "O90": [9.46, 5.54, 1.05], "O92": [9.6, 1.68, 9.52], "O93": [2.21, 13.05, 11.69], "O94": [6.67, 10.97, 5.28], "O95": [6.09, 4.85, 6.61], "O96": [6.57, 7.83, 8.04], "O97": [8.68, 5.15, 10.21], "O98": [11.92, 8.73, 1.74], "O99": [3.62, 3.57, 11.64], "O100": [4.58, 8.61, 0.34], "O101": [10.17, 9.86, 10.51], "O102": [0.82, 10.04, 11.29], "O103": [10.88, 6.89, 11.08], "O104": [4.25, -1.4, 11.76], "O105": [9.37, 1.84, 6.42], "C106": [5.29, 2.58, 2.11]}}, {"charge": "+2", "unpaired_electrons": 0, "carriers": "on or beside the defect", "lowest_of_the_charges_tried_at_fermi_levels": "above 2.74 eV and below 3.61 eV", "formation_energy_in_r2scan_ev": -2.04, "correction_included_in_hse06_ev": 0.31, "bonds_of_the_added_C": "O at 1.29, O at 1.30, La at 2.71 Å", "other_minima": [{"uncorrected_energy_over_this_in_hse06_ev": 0.98, "unpaired_electrons": 0}], "unpaired_electrons_tried_in_either_method": [0, 2], "starts": {"HSE06": 2, "r²SCAN": 51}, "largest_force_ev_per_angstrom": 0.047, "relaxed_positions_of_atoms_that_moved_over_0.15_angstrom": {"La1": [8.22, 13.22, 7.88], "La2": [5.69, 0.11, 10.66], "La3": [2.49, 11.17, 9.71], "La4": [4.13, 10.18, 3.77], "La5": [5.93, 3.79, 11.54], "La6": [10.9, 12.07, 10.07], "La7": [7.77, 4.74, 2.5], "La8": [2.86, 5.56, 10.2], "La10": [9.94, 6.86, 5.81], "La11": [8.5, 9.44, 8.88], "La12": [3.26, 0.22, 1.4], "La13": [8.5, 6.83, 11.89], "La15": [1.92, 1.04, 4.85], "La17": [1.7, 6.71, 4.03], "La18": [11.36, 1.77, 7.73], "La19": [7.98, 3.53, 5.81], "La20": [10.41, 10.2, 0.69], "La21": [12.17, 8.53, 9.9], "La22": [5.94, 0.59, 4.45], "La23": [9.96, 0.32, 4.52], "La24": [6.35, 10.18, 0.68], "La25": [6.97, 5.56, 8.54], "La26": [5.13, 11.09, 7.0], "La27": [12.6, 10.25, 3.5], "La28": [9.87, 3.24, 11.4], "La29": [4.86, 7.01, 2.02], "La30": [11.4, 3.91, 4.16], "La31": [8.08, 9.8, 3.77], "La33": [11.84, 1.34, 1.54], "La34": [2.2, 4.04, 1.45], "La35": [11.55, 6.4, 0.98], "La36": [10.71, 5.68, 8.95], "La37": [8.0, 1.16, 1.48], "La38": [1.61, 4.45, 6.88], "La39": [5.11, 8.34, 9.97], "La40": [-0.58, 10.08, 6.46], "La42": [2.18, 8.78, 0.34], "O43": [7.07, 15.31, 3.58], "O44": [10.2, 0.92, 12.29], "O45": [6.29, 2.26, 9.65], "O46": [7.6, 11.74, 11.84], "O47": [12.51, 5.44, 2.84], "O48": [3.94, 9.77, 8.46], "O49": [10.36, 10.25, 4.57], "O50": [8.13, 8.06, 5.24], "O51": [3.82, -0.18, 5.48], "O52": [5.19, 5.82, 10.07], "O53": [11.27, 11.76, 2.19], "O54": [4.29, 9.04, 5.81], "O56": [7.73, 3.25, 0.53], "O57": [1.07, 8.75, 5.31], "O59": [10.15, 2.12, 3.06], "O60": [9.03, 5.32, 7.28], "O62": [6.4, 1.43, 6.61], "O63": [0.58, 0.43, 9.25], "O65": [12.03, -0.09, 5.83], "O66": [1.24, 2.24, 2.82], "O67": [6.51, 5.93, 0.79], "O68": [6.93, 11.31, 8.62], "O69": [5.46, 1.52, 12.9], "O70": [12.42, 2.89, 6.01], "O71": [11.88, 3.7, 8.99], "O72": [9.27, 4.95, 4.41], "O73": [10.38, 8.14, 7.93], "O74": [12.01, 3.81, 0.12], "O75": [6.08, 5.89, 3.82], "O76": [5.03, -0.79, 2.56], "O77": [9.85, 11.45, 8.03], "O78": [4.22, 2.36, 2.64], "O79": [2.72, 7.95, 10.18], "O80": [2.25, 11.59, 2.73], "O83": [12.03, 5.79, 5.62], "O85": [3.35, 5.38, 2.93], "O86": [7.32, 8.59, 10.74], "O87": [2.07, 6.1, 12.34], "O89": [8.2, 12.2, 3.1], "O90": [9.44, 5.52, 1.05], "O91": [2.68, 8.52, 2.71], "O92": [9.69, 1.68, 9.55], "O93": [2.19, 13.04, 11.61], "O96": [6.55, 7.73, 7.99], "O97": [8.65, 5.09, 10.22], "O98": [11.91, 8.74, 1.69], "O99": [3.53, 3.6, 11.53], "O100": [4.56, 8.61, 0.26], "O101": [10.17, 9.87, 10.49], "O102": [0.82, 10.05, 11.24], "O103": [10.85, 6.89, 11.04], "O104": [4.22, -1.42, 11.69], "O105": [9.38, 1.71, 6.43], "C106": [4.91, 2.77, 1.63]}}, {"charge": "+1", "unpaired_electrons": 1, "carriers": "on or beside the defect", "formation_energy_in_r2scan_ev": 0.85, "correction_included_in_hse06_ev": 0.09, "bonds_of_the_added_C": "O at 1.37, O at 1.39, La at 2.73 Å", "atoms_with_most_spin": [{"atom": "C106", "spin": 0.51}, {"atom": "O78", "spin": 0.13, "from_the_added_atom_angstrom": 1.4, "bonds": "C at 1.37, La at 2.58, La at 2.58, La at 2.61 Å"}, {"atom": "O69", "spin": 0.11, "from_the_added_atom_angstrom": 1.4, "bonds": "C at 1.39, La at 2.55, La at 2.63, La at 2.64, La at 2.77 Å"}], "unpaired_electrons_tried_in_either_method": [1], "starts": {"HSE06": 3, "r²SCAN": 37}, "largest_force_ev_per_angstrom": 0.017, "relaxed_positions_of_atoms_that_moved_over_0.15_angstrom": {"La1": [8.22, 13.22, 7.89], "La2": [5.66, 0.13, 10.68], "La3": [2.49, 11.18, 9.72], "La4": [4.14, 10.18, 3.76], "La5": [5.86, 3.72, 11.63], "La6": [10.91, 12.08, 10.07], "La7": [7.82, 4.75, 2.51], "La8": [2.86, 5.59, 10.17], "La10": [9.94, 6.87, 5.81], "La11": [8.5, 9.45, 8.88], "La12": [3.3, 0.3, 1.42], "La13": [8.5, 6.81, 11.89], "La14": [5.98, 7.44, 5.58], "La15": [1.97, 1.07, 4.81], "La17": [1.72, 6.72, 4.02], "La18": [11.39, 1.77, 7.7], "La19": [8.02, 3.54, 5.83], "La20": [10.4, 10.21, 0.69], "La21": [12.17, 8.55, 9.89], "La22": [5.95, 0.61, 4.42], "La23": [9.96, 0.33, 4.49], "La24": [6.34, 10.17, 0.66], "La25": [6.96, 5.53, 8.57], "La26": [5.14, 11.11, 6.99], "La27": [12.61, 10.27, 3.49], "La28": [9.87, 3.23, 11.4], "La29": [4.86, 7.0, 2.02], "La30": [11.43, 3.93, 4.14], "La31": [8.07, 9.78, 3.77], "La32": [2.57, 8.27, 7.15], "La33": [11.84, 1.36, 1.51], "La34": [2.25, 4.02, 1.41], "La35": [11.59, 6.41, 0.97], "La36": [10.73, 5.68, 8.95], "La37": [7.9, 1.16, 1.44], "La38": [1.64, 4.47, 6.86], "La39": [5.11, 8.35, 9.95], "La40": [-0.58, 10.1, 6.45], "La41": [4.68, 4.13, 4.46], "La42": [2.19, 8.82, 0.33], "O43": [7.16, 15.33, 3.58], "O44": [10.15, 0.9, 12.29], "O45": [6.28, 2.3, 9.68], "O46": [7.61, 11.7, 11.79], "O47": [12.52, 5.45, 2.84], "O48": [3.95, 9.79, 8.45], "O49": [10.35, 10.25, 4.56], "O50": [8.11, 8.04, 5.24], "O51": [3.83, -0.18, 5.48], "O52": [5.18, 5.84, 10.06], "O53": [11.29, 11.77, 2.18], "O54": [4.31, 9.04, 5.81], "O55": [1.01, 9.84, 8.15], "O56": [7.73, 3.27, 0.55], "O57": [1.08, 8.77, 5.29], "O59": [10.2, 2.14, 3.07], "O60": [9.04, 5.34, 7.29], "O61": [2.83, 3.66, 8.7], "O62": [6.4, 1.43, 6.61], "O63": [0.58, 0.42, 9.23], "O65": [12.04, -0.09, 5.8], "O66": [1.28, 2.23, 2.77], "O67": [6.5, 5.9, 0.79], "O68": [6.94, 11.31, 8.62], "O69": [5.52, 1.47, 12.95], "O70": [12.45, 2.89, 5.99], "O71": [11.9, 3.7, 8.95], "O72": [9.3, 4.97, 4.42], "O73": [10.38, 8.17, 7.92], "O74": [11.98, 3.77, 0.08], "O75": [6.1, 5.86, 3.81], "O76": [5.06, -0.85, 2.54], "O77": [9.85, 11.45, 8.03], "O78": [4.41, 2.09, 2.91], "O79": [2.71, 8.0, 10.17], "O80": [2.28, 11.59, 2.74], "O83": [12.04, 5.81, 5.62], "O85": [3.36, 5.37, 2.95], "O86": [7.34, 8.56, 10.72], "O87": [2.09, 6.13, 12.31], "O89": [8.21, 12.19, 3.07], "O90": [9.47, 5.54, 1.04], "O91": [2.69, 8.52, 2.7], "O92": [9.7, 1.69, 9.54], "O93": [2.18, 13.03, 11.58], "O96": [6.54, 7.7, 7.98], "O97": [8.7, 5.1, 10.21], "O98": [11.92, 8.76, 1.68], "O99": [3.48, 3.63, 11.45], "O100": [4.57, 8.59, 0.25], "O101": [10.17, 9.88, 10.49], "O102": [0.8, 10.07, 11.23], "O103": [10.85, 6.91, 11.05], "O104": [4.22, -1.43, 11.68], "O105": [9.39, 1.7, 6.43], "C106": [4.6, 2.65, 1.67]}}, {"charge": "0", "unpaired_electrons": 0, "carriers": "on or beside the defect", "formation_energy_in_r2scan_ev": 3.76, "bonds_of_the_added_C": "O at 1.45, O at 1.46, La at 2.59 Å", "other_minima": [{"uncorrected_energy_over_this_in_hse06_ev": 0.08, "unpaired_electrons": 0}, {"uncorrected_energy_over_this_in_hse06_ev": 0.51, "unpaired_electrons": 2}], "unpaired_electrons_tried_in_either_method": [0, 2], "starts": {"HSE06": 3, "r²SCAN": 53}, "largest_force_ev_per_angstrom": 0.02, "relaxed_positions_of_atoms_that_moved_over_0.15_angstrom": {"La1": [8.21, 13.23, 7.91], "La2": [5.64, 0.13, 10.71], "La3": [2.49, 11.18, 9.72], "La4": [4.14, 10.18, 3.76], "La6": [10.91, 12.08, 10.07], "La7": [7.84, 4.75, 2.52], "La8": [2.87, 5.61, 10.17], "La10": [9.93, 6.87, 5.82], "La11": [8.49, 9.46, 8.89], "La12": [3.31, 0.37, 1.42], "La13": [8.51, 6.8, 11.89], "La14": [5.94, 7.39, 5.58], "La15": [2.0, 1.06, 4.79], "La17": [1.7, 6.72, 4.03], "La18": [11.39, 1.77, 7.69], "La19": [8.01, 3.54, 5.84], "La20": [10.39, 10.22, 0.71], "La21": [12.17, 8.56, 9.9], "La22": [5.95, 0.59, 4.41], "La23": [9.95, 0.33, 4.49], "La24": [6.33, 10.16, 0.66], "La25": [6.96, 5.54, 8.6], "La26": [5.15, 11.1, 6.99], "La27": [12.62, 10.28, 3.5], "La28": [9.87, 3.22, 11.41], "La29": [4.85, 6.98, 2.01], "La30": [11.44, 3.92, 4.15], "La31": [8.05, 9.76, 3.77], "La33": [11.84, 1.35, 1.51], "La34": [2.27, 3.98, 1.42], "La35": [11.6, 6.41, 0.97], "La36": [10.74, 5.67, 8.95], "La37": [7.84, 1.16, 1.44], "La38": [1.66, 4.48, 6.85], "La40": [-0.6, 10.1, 6.45], "La41": [4.7, 4.03, 4.34], "La42": [2.2, 8.85, 0.33], "O43": [7.21, 15.3, 3.56], "O44": [10.14, 0.89, 12.3], "O45": [6.29, 2.29, 9.68], "O46": [7.6, 11.67, 11.78], "O47": [12.5, 5.46, 2.85], "O48": [3.93, 9.8, 8.44], "O49": [10.33, 10.24, 4.56], "O50": [8.08, 7.99, 5.21], "O51": [3.84, -0.19, 5.5], "O52": [5.16, 5.89, 10.04], "O53": [11.29, 11.77, 2.2], "O54": [4.31, 9.04, 5.81], "O55": [0.98, 9.85, 8.16], "O56": [7.74, 3.27, 0.56], "O57": [1.06, 8.78, 5.3], "O59": [10.21, 2.15, 3.08], "O60": [9.04, 5.34, 7.3], "O61": [2.84, 3.67, 8.7], "O62": [6.41, 1.45, 6.61], "O63": [0.57, 0.43, 9.22], "O64": [3.03, 6.23, 5.9], "O65": [12.01, -0.1, 5.8], "O66": [1.26, 2.23, 2.78], "O67": [6.5, 5.89, 0.79], "O68": [6.94, 11.31, 8.62], "O69": [5.53, 1.44, 12.93], "O70": [12.47, 2.89, 5.99], "O71": [11.9, 3.7, 8.95], "O72": [9.31, 4.96, 4.43], "O73": [10.37, 8.18, 7.91], "O74": [11.97, 3.76, 0.07], "O75": [6.1, 5.82, 3.8], "O76": [5.09, -0.88, 2.55], "O77": [9.84, 11.46, 8.04], "O78": [4.42, 2.0, 3.0], "O79": [2.7, 8.03, 10.16], "O80": [2.27, 11.59, 2.79], "O83": [12.03, 5.81, 5.64], "O84": [5.87, 8.68, 3.17], "O85": [3.34, 5.38, 2.98], "O86": [7.34, 8.54, 10.72], "O87": [2.09, 6.17, 12.31], "O89": [8.21, 12.17, 3.05], "O90": [9.48, 5.54, 1.05], "O91": [2.68, 8.52, 2.71], "O92": [9.7, 1.69, 9.54], "O93": [2.15, 13.01, 11.56], "O94": [6.57, 10.88, 5.11], "O96": [6.54, 7.71, 7.98], "O97": [8.72, 5.09, 10.21], "O98": [11.91, 8.77, 1.68], "O99": [3.47, 3.64, 11.44], "O100": [4.57, 8.58, 0.26], "O101": [10.16, 9.88, 10.5], "O102": [0.77, 10.08, 11.24], "O103": [10.86, 6.9, 11.04], "O104": [4.22, -1.48, 11.63], "O105": [9.39, 1.71, 6.44], "C106": [4.41, 2.55, 1.66]}}, {"charge": "−1", "unpaired_electrons": 1, "carriers": "on or beside the defect", "formation_energy_in_r2scan_ev": 6.43, "correction_included_in_hse06_ev": -0.04, "bonds_of_the_added_C": "O at 1.38, La at 2.56, La at 2.66, La at 2.71 Å", "atoms_with_most_spin": [{"atom": "C106", "spin": 0.62}, {"atom": "O43", "spin": 0.16, "from_the_added_atom_angstrom": 1.4, "bonds": "C at 1.38, La at 2.54, La at 2.60, La at 2.89 Å"}], "other_minima": [{"uncorrected_energy_over_this_in_hse06_ev": 0.07, "unpaired_electrons": 1}, {"uncorrected_energy_over_this_in_hse06_ev": 0.6, "unpaired_electrons": 1, "carriers": "some trapped elsewhere in the film"}], "unpaired_electrons_tried_in_either_method": [1, 3], "starts": {"HSE06": 3, "r²SCAN": 48}, "largest_force_ev_per_angstrom": 0.012, "relaxed_positions_of_atoms_that_moved_over_0.15_angstrom": {"La1": [8.28, 12.1, 6.69], "La2": [6.04, -0.19, 10.44], "La3": [2.35, 11.27, 9.59], "La4": [4.05, 10.13, 3.58], "La6": [10.69, 12.04, 10.13], "La7": [7.85, 4.89, 2.46], "La10": [10.12, 7.14, 5.41], "La11": [8.47, 8.98, 8.82], "La12": [3.71, 0.56, 1.24], "La14": [5.93, 7.29, 5.63], "La15": [1.76, 1.07, 4.77], "La17": [1.63, 6.61, 4.07], "La18": [10.9, 2.24, 8.05], "La19": [7.99, 3.4, 5.97], "La20": [9.96, 10.59, 0.74], "La21": [12.16, 8.59, 10.37], "La22": [5.5, 0.74, 4.55], "La23": [10.1, 0.37, 4.23], "La24": [6.37, 10.11, 0.67], "La26": [4.94, 10.9, 6.93], "La27": [12.54, 10.02, 3.54], "La29": [4.8, 6.95, 1.91], "La30": [11.26, 3.92, 4.6], "La31": [7.97, 9.81, 3.74], "La34": [1.98, 3.92, 1.54], "La35": [11.49, 6.8, 1.39], "La36": [10.81, 5.84, 8.75], "La40": [-0.51, 10.12, 6.55], "La42": [2.23, 9.4, 0.49], "O43": [8.28, 14.75, 3.35], "O45": [6.22, 3.24, 9.52], "O46": [7.93, 11.49, 11.65], "O47": [12.39, 5.2, 3.09], "O49": [9.67, 10.84, 5.17], "O50": [8.02, 8.06, 5.28], "O51": [3.62, -0.37, 5.35], "O53": [11.4, 11.52, 2.29], "O56": [7.86, 3.31, 0.59], "O57": [1.05, 8.64, 5.47], "O58": [8.47, 8.95, 1.36], "O59": [9.2, 5.03, 4.51], "O60": [9.64, 4.22, 7.46], "O62": [6.47, 1.47, 6.61], "O63": [0.45, 0.48, 9.21], "O65": [12.19, -0.55, 5.39], "O66": [-0.13, 1.66, 3.27], "O70": [12.54, 2.83, 6.3], "O71": [11.84, 3.79, 9.55], "O72": [11.28, 7.99, 3.59], "O73": [10.37, 8.09, 7.6], "O75": [6.01, 5.91, 3.66], "O76": [5.24, -0.63, 2.58], "O78": [3.07, 2.08, 2.95], "O81": [3.48, 2.75, 5.95], "O82": [1.3, 6.35, 8.5], "O83": [12.07, 5.73, 5.9], "O84": [5.84, 8.84, 3.01], "O85": [3.33, 5.32, 2.86], "O86": [7.18, 8.59, 10.83], "O87": [1.82, 5.75, 12.56], "O88": [4.1, 0.3, 8.87], "O89": [8.62, 11.76, 2.49], "O90": [9.55, 5.53, 1.04], "O91": [2.51, 8.45, 2.72], "O92": [9.64, 1.7, 9.93], "O94": [6.66, 11.2, 5.14], "O95": [6.1, 4.81, 6.53], "O97": [8.63, 6.41, 9.5], "O98": [11.94, 9.03, 0.81], "O101": [10.06, 9.55, 10.57], "O102": [0.57, 10.77, 11.14], "O103": [11.01, 6.64, 11.04], "O104": [4.63, -1.54, 11.55], "O105": [9.46, 1.5, 6.25], "C106": [6.74, 2.77, 3.62]}}, {"charge": "−2", "unpaired_electrons": 0, "carriers": "on or beside the defect", "lowest_of_the_charges_tried_at_fermi_levels": "above 3.61 eV and below 3.88 eV", "formation_energy_in_r2scan_ev": 9.02, "correction_included_in_hse06_ev": 0.04, "bonds_of_the_added_C": "O at 1.48, La at 2.44, La at 2.50, La at 2.63, La at 2.64 Å", "other_minima": [{"uncorrected_energy_over_this_in_hse06_ev": 0.1, "unpaired_electrons": 0}, {"uncorrected_energy_over_this_in_hse06_ev": 1.75, "unpaired_electrons": 0}], "unpaired_electrons_tried_in_either_method": [0, 2], "starts": {"HSE06": 4, "r²SCAN": 41}, "largest_force_ev_per_angstrom": 0.027, "relaxed_positions_of_atoms_that_moved_over_0.15_angstrom": {"La1": [8.28, 12.06, 6.69], "La2": [6.05, -0.17, 10.42], "La3": [2.33, 11.25, 9.59], "La4": [4.06, 10.15, 3.56], "La6": [10.65, 12.03, 10.15], "La7": [7.81, 4.88, 2.5], "La10": [10.14, 7.11, 5.43], "La11": [8.47, 8.96, 8.82], "La14": [5.91, 7.3, 5.66], "La15": [1.75, 1.04, 4.77], "La17": [1.64, 6.6, 4.07], "La18": [10.88, 2.22, 8.06], "La19": [7.96, 3.34, 5.94], "La20": [9.97, 10.55, 0.74], "La21": [12.14, 8.58, 10.36], "La22": [5.59, 0.74, 4.53], "La23": [10.0, 0.36, 4.2], "La24": [6.39, 10.11, 0.66], "La26": [4.94, 10.92, 6.91], "La27": [12.53, 10.02, 3.56], "La29": [4.79, 6.96, 1.9], "La30": [11.27, 3.9, 4.61], "La31": [7.99, 9.74, 3.74], "La34": [1.98, 3.93, 1.54], "La35": [11.47, 6.79, 1.39], "La36": [10.81, 5.81, 8.76], "La40": [-0.5, 10.13, 6.55], "La42": [2.21, 9.33, 0.5], "O43": [8.05, 14.43, 3.47], "O45": [6.19, 3.24, 9.52], "O46": [7.93, 11.51, 11.62], "O47": [12.38, 5.2, 3.09], "O49": [9.7, 10.8, 5.15], "O50": [8.04, 8.01, 5.29], "O53": [11.39, 11.51, 2.3], "O57": [1.02, 8.62, 5.47], "O58": [8.49, 8.88, 1.35], "O59": [9.21, 4.96, 4.49], "O60": [9.68, 4.21, 7.43], "O62": [6.46, 1.4, 6.68], "O63": [0.43, 0.46, 9.21], "O65": [12.22, -0.57, 5.4], "O66": [-0.25, 1.62, 3.3], "O67": [6.5, 5.91, 0.68], "O70": [12.55, 2.82, 6.32], "O71": [11.8, 3.76, 9.61], "O72": [11.26, 7.98, 3.6], "O73": [10.37, 8.07, 7.61], "O75": [6.02, 6.01, 3.66], "O76": [5.26, -0.6, 2.53], "O78": [2.81, 2.0, 2.82], "O81": [3.48, 2.76, 5.93], "O83": [12.09, 5.72, 5.9], "O84": [5.85, 8.89, 2.94], "O85": [3.34, 5.32, 2.86], "O86": [7.18, 8.56, 10.83], "O87": [1.83, 5.84, 12.55], "O88": [4.07, 0.31, 8.87], "O89": [8.6, 11.65, 2.42], "O90": [9.57, 5.48, 1.01], "O91": [2.52, 8.44, 2.75], "O92": [9.61, 1.68, 9.93], "O94": [6.69, 11.11, 5.15], "O95": [6.1, 4.82, 6.54], "O97": [8.63, 6.37, 9.5], "O98": [11.92, 9.01, 0.83], "O102": [0.53, 10.75, 11.14], "O103": [11.01, 6.64, 11.04], "O104": [4.65, -1.54, 11.53], "O105": [9.48, 1.45, 6.28], "C106": [6.62, 2.87, 3.73]}}, {"charge": "−3", "unpaired_electrons": 1, "carriers": "on or beside the defect", "formation_energy_in_r2scan_ev": 12.25, "correction_included_in_hse06_ev": 0.29, "bonds_of_the_added_C": "La at 2.33, La at 2.53, La at 2.74, La at 2.83 Å", "atoms_with_most_spin": [{"atom": "C106", "spin": 0.76}], "other_minima": [{"uncorrected_energy_over_this_in_hse06_ev": 0.13, "unpaired_electrons": 1}], "unpaired_electrons_tried_in_either_method": [1], "starts": {"HSE06": 2, "r²SCAN": 40}, "largest_force_ev_per_angstrom": 0.028, "relaxed_positions_of_atoms_that_moved_over_0.15_angstrom": {"La1": [8.29, 12.03, 6.67], "La2": [5.9, -0.14, 10.4], "La3": [2.56, 11.26, 9.61], "La4": [4.02, 10.2, 3.58], "La6": [10.97, 12.16, 10.11], "La7": [7.78, 4.62, 2.66], "La10": [10.05, 7.22, 5.55], "La11": [8.62, 9.33, 9.04], "La12": [3.77, 0.86, 1.38], "La13": [8.43, 6.73, 11.98], "La14": [5.86, 7.22, 5.7], "La15": [1.76, 1.19, 4.76], "La16": [4.7, 2.46, 7.74], "La17": [1.5, 6.68, 4.1], "La18": [10.82, 2.31, 8.0], "La19": [7.98, 3.34, 5.87], "La20": [9.98, 10.6, 0.7], "La21": [12.28, 8.58, 10.4], "La22": [5.95, 0.59, 4.29], "La23": [10.08, 0.58, 4.21], "La24": [6.29, 10.11, 0.65], "La25": [6.84, 5.24, 8.73], "La26": [4.95, 10.97, 6.84], "La27": [12.46, 10.08, 3.52], "La28": [10.07, 3.39, 11.61], "La29": [4.78, 6.96, 2.04], "La30": [11.1, 3.97, 4.42], "La31": [8.05, 9.74, 3.77], "La33": [12.27, 0.8, 1.34], "La34": [1.76, 4.02, 1.42], "La35": [11.35, 6.95, 1.41], "La36": [10.64, 5.83, 8.97], "La37": [7.65, 1.16, 1.26], "La38": [1.6, 4.45, 7.01], "La39": [5.08, 8.29, 9.95], "La40": [-0.34, 10.45, 6.55], "La41": [4.31, 4.03, 4.27], "La42": [2.35, 9.57, 0.44], "O43": [9.32, 15.12, 3.44], "O44": [10.23, 0.33, 12.68], "O45": [6.11, 3.09, 9.48], "O46": [7.77, 11.4, 11.61], "O47": [12.26, 5.35, 3.0], "O49": [9.78, 10.78, 5.22], "O50": [7.91, 8.07, 5.3], "O52": [5.11, 5.89, 10.26], "O56": [7.88, 3.3, 0.56], "O57": [0.93, 8.74, 5.52], "O59": [9.1, 5.29, 4.66], "O60": [9.36, 4.24, 7.54], "O62": [6.47, 1.39, 6.5], "O63": [0.59, 0.51, 9.07], "O64": [2.91, 6.12, 5.89], "O65": [12.29, -0.42, 5.41], "O66": [-0.08, 1.68, 3.19], "O67": [6.43, 5.82, 0.92], "O69": [5.77, 1.32, 12.16], "O70": [12.32, 2.9, 6.22], "O71": [11.93, 3.89, 9.34], "O72": [11.19, 8.09, 3.61], "O73": [10.04, 7.86, 7.91], "O74": [12.03, 3.08, 0.21], "O75": [5.88, 5.77, 3.82], "O76": [5.08, -0.74, 2.45], "O77": [9.9, 11.32, 8.18], "O78": [2.76, 2.35, 2.88], "O80": [2.29, 11.47, 1.97], "O81": [3.17, 2.88, 5.95], "O82": [1.16, 6.46, 8.6], "O83": [11.96, 5.8, 5.84], "O84": [5.83, 8.87, 2.99], "O85": [3.14, 5.44, 2.8], "O87": [1.48, 5.67, 12.27], "O88": [4.08, 0.31, 8.8], "O89": [8.27, 12.07, 2.82], "O90": [9.45, 5.58, 1.24], "O91": [2.44, 8.56, 2.7], "O92": [9.78, 1.79, 10.01], "O93": [2.64, 13.04, 11.45], "O94": [6.7, 10.99, 5.2], "O96": [6.26, 7.4, 8.01], "O97": [8.68, 5.17, 10.27], "O98": [12.02, 9.14, 0.84], "O100": [4.51, 8.61, 0.37], "O101": [10.29, 9.86, 10.56], "O102": [0.87, 10.78, 11.17], "O103": [10.73, 6.91, 11.1], "O104": [4.48, -1.63, 11.43], "O105": [9.39, 1.45, 6.36], "C106": [6.0, 2.58, 3.08]}}, {"charge": "−4", "unpaired_electrons": 0, "carriers": "on or beside the defect", "lowest_of_the_charges_tried_at_fermi_levels": "above 3.88 eV", "formation_energy_in_r2scan_ev": 15.29, "correction_included_in_hse06_ev": 0.67, "bonds_of_the_added_C": "La at 2.41, La at 2.43, La at 2.73, La at 2.79, La at 2.89 Å", "other_minima": [{"uncorrected_energy_over_this_in_hse06_ev": 0.12, "unpaired_electrons": 0}], "unpaired_electrons_tried_in_either_method": [0], "starts": {"HSE06": 3, "r²SCAN": 42}, "largest_force_ev_per_angstrom": 0.011, "relaxed_positions_of_atoms_that_moved_over_0.15_angstrom": {"La1": [8.3, 12.04, 6.68], "La2": [5.88, -0.18, 10.38], "La3": [2.57, 11.26, 9.61], "La4": [4.02, 10.21, 3.57], "La6": [10.99, 12.17, 10.13], "La7": [7.69, 4.55, 2.64], "La10": [10.03, 7.18, 5.56], "La11": [8.63, 9.34, 9.08], "La12": [3.86, 0.99, 1.45], "La13": [8.45, 6.72, 12.0], "La14": [5.82, 7.16, 5.73], "La15": [1.76, 1.17, 4.77], "La16": [4.72, 2.47, 7.73], "La17": [1.5, 6.69, 4.1], "La18": [10.86, 2.31, 8.01], "La19": [8.01, 3.37, 5.92], "La20": [9.96, 10.64, 0.74], "La21": [12.29, 8.59, 10.44], "La22": [6.01, 0.6, 4.26], "La23": [10.05, 0.56, 4.21], "La24": [6.3, 10.11, 0.67], "La25": [6.81, 5.26, 8.8], "La26": [4.96, 10.96, 6.81], "La27": [12.46, 10.08, 3.54], "La28": [10.11, 3.41, 11.6], "La29": [4.78, 6.96, 2.04], "La30": [11.08, 3.96, 4.41], "La31": [8.04, 9.69, 3.79], "La32": [2.4, 8.16, 7.24], "La33": [12.33, 0.8, 1.36], "La34": [1.73, 4.06, 1.4], "La35": [11.32, 6.98, 1.44], "La36": [10.67, 5.84, 8.96], "La37": [7.63, 1.18, 1.21], "La38": [1.63, 4.44, 6.99], "La40": [-0.35, 10.43, 6.56], "La41": [4.31, 3.95, 4.13], "La42": [2.35, 9.6, 0.46], "O43": [9.22, 15.07, 3.46], "O44": [10.26, 0.33, 12.69], "O45": [6.09, 3.12, 9.5], "O46": [7.78, 11.38, 11.59], "O47": [12.23, 5.37, 3.0], "O49": [9.78, 10.78, 5.23], "O50": [7.89, 8.01, 5.31], "O51": [3.77, -0.26, 5.23], "O52": [5.08, 5.91, 10.3], "O56": [7.9, 3.31, 0.5], "O57": [0.92, 8.74, 5.53], "O58": [8.44, 9.03, 1.41], "O59": [9.1, 5.25, 4.67], "O60": [9.44, 4.24, 7.53], "O62": [6.5, 1.41, 6.49], "O63": [0.61, 0.51, 9.08], "O64": [2.9, 6.16, 5.91], "O65": [12.29, -0.43, 5.44], "O66": [-0.13, 1.66, 3.22], "O67": [6.43, 5.85, 0.91], "O69": [5.79, 1.3, 12.08], "O70": [12.34, 2.9, 6.21], "O71": [11.95, 3.9, 9.36], "O72": [11.16, 8.1, 3.63], "O73": [10.03, 7.88, 7.91], "O74": [12.06, 3.07, 0.21], "O75": [5.87, 5.77, 3.82], "O76": [5.07, -0.73, 2.44], "O77": [9.9, 11.31, 8.2], "O78": [2.64, 2.37, 2.88], "O80": [2.27, 11.47, 2.03], "O81": [3.19, 2.86, 5.94], "O82": [1.16, 6.46, 8.61], "O83": [11.96, 5.79, 5.83], "O84": [5.84, 8.89, 2.97], "O85": [3.1, 5.48, 2.77], "O87": [1.44, 5.68, 12.25], "O88": [4.09, 0.31, 8.77], "O89": [8.29, 12.0, 2.75], "O90": [9.46, 5.57, 1.23], "O91": [2.43, 8.57, 2.71], "O92": [9.8, 1.79, 10.01], "O93": [2.69, 13.04, 11.46], "O94": [6.74, 10.96, 5.22], "O96": [6.2, 7.4, 8.02], "O97": [8.71, 5.19, 10.26], "O98": [12.02, 9.16, 0.86], "O101": [10.3, 9.88, 10.59], "O102": [0.91, 10.79, 11.19], "O103": [10.73, 6.93, 11.1], "O104": [4.49, -1.69, 11.37], "O105": [9.42, 1.44, 6.38], "C106": [5.84, 2.55, 2.86]}}]}